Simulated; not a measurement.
{"material": "I4₁/amd YSi₂(001) on P6₃22 Ni₃N(0001)", "family": "joints between two conductors", "design": {"substrate": "Ni3N", "film": "YSi2", "fit": 1}, "method": "One abrupt interface between two stoichiometric slabs in vacuum, at 0 K, with the film strained to the substrate. Indices are on the axes of each space group's standard setting. Each crystal was relaxed beforehand in r²SCAN+rVV10 in VASP. The learned potential PET-MAD ranked its faces and endings, and with D3 chose the arrangement, and but for magnetic metals and some other magnets set the film's thinning and inner displacements and each slab's far face, which DFT holds as they are. r²SCAN+rVV10 in our DFT code (PAW, 480 eV, dipole correction) relaxed up to 6 Å on each side of the interface, and the same atoms of each slab alone, for up to three pairs of endings. The values are those of the pair with the highest work of separation less the cost of its two cuts, which is the potential's less what the bare slabs gain in DFT.", "check_against_measurements": {"summary": "The works were compared with published values for 30 pairs. The 6 pairs of solid elements, whose values rest on estimated surface energies, were 0.27 J/m² off (root mean square), but the 24 of a metal on a carbide, nitride or boride, mostly measured as liquid drops and then raised by 28% (the median by which the solid metals' calculated surface energies exceed their liquids' measured surface tensions), were 1.3 J/m² too high on average, and their differences hardly beat predicting none (1.15 against 1.26 J/m²). The work functions of 41 faces, nearly all of elements, were 0.31 eV off, and 0.11 eV too low on average. Works between other compounds, and the distance, are unchecked. About a fifth of the library was added after this comparison: most of its magnets, ordered alloys and semimetals, every crystal of over 24 atoms, and those with Pr, Nd or a noble gas.", "properties": {"work of separation": {"bar": "missed, with an error in a change of 1.18 J/m², against a bar of 0.45 and 1.44 for predicting no change", "least_change_taken_as_resolved": "1.45 J/m²"}, "contact potential": {"bar": "missed, with an error in a change of 0.41 eV, against a bar of 0.30 and 0.82 for predicting no change", "least_change_taken_as_resolved": "0.45 eV"}}}, "warnings": ["Nothing tests how far the two crystals would react in time, or whether this interface could be grown. Other faces, endings or oxygen contents can give very different values."], "caution": "Some of these results are doubtful; see the notes after them.", "substrate": {"formula": "Ni3N", "space_group": "P6_322", "lattice_lengths_A": [4.57, 4.57, 4.228], "face": "(0001)", "cells_in_the_ending": 1, "outer_planes_before_relaxing": "Ni₃, N at 1.1 Å, Ni₃ at 2.1 Å", "on_the_relaxed_bare_face": "each element's outermost atom lies at a depth of 0.0 Å for Ni and 0.8 Å for N", "bare_work_function_eV": 5.29}, "film": {"formula": "YSi2", "space_group": "I4_1/amd", "lattice_lengths_A": [3.953, 3.953, 14.593], "face": "(001)", "cells_in_the_ending": 1, "outer_planes_before_relaxing": "Si, Y at 1.2 Å, Si at 2.4 Å", "on_the_relaxed_bare_face": "each element's outermost atom lies at a depth of 0.0 Å for Si and 1.1 Å for Y", "note": "The lattice lengths are the unstrained crystal's, and the bare levels the strained film's.", "bare_work_function_eV": 4.55}, "fit": "6 cells of YSi₂(001) on 5 of Ni₃N(0001), with [100] along [1-100], in 90.4 Å² and 192 atoms; the film is strained by +0.1% and −3.6% in the plane and +2.5% along its normal", "values": {"work_of_separation_J_per_m2": 4.24, "shortest_distance_across_A": 2.07, "contact_potential_eV": -0.74}, "standard_errors": {}, "definitions": {"work_of_separation_J_per_m2": "The energy to part the interface into two relaxed slabs, with the film still strained.", "shortest_distance_across_A": "The shortest distance between an atom of the substrate and one of the film.", "contact_potential_eV": "The film's work function less the substrate's, on the bare faces that join."}, "search": ["the learned potential PET-MAD, with D3's dispersion, relaxed 32 placings of 2 pairs of endings, and has a work of separation of 4.25 J/m² for this one", "Ni₃N ends, before relaxing and in one cell of its face, in Ni₃, N at 1.1 Å, Ni₃ at 2.1 Å", "YSi₂ ends, before relaxing and in one cell of its face, in Si, Y at 1.2 Å, Si at 2.4 Å"], "other_endings": ["in the same DFT with Ni₃N ending in N, Ni₃ at 1.1 Å, N at 2.1 Å, which ranks 0.89 J/m² behind: contact potential −1.08 eV and work of separation 3.36 J/m², with a bare work function of 5.63 eV for Ni₃N and Si–N nearest across (its joined cell's furthest atom, of N, moved 1.83 Å; less sure, for a rearranged joined cell and the start of a reaction or of mixing)"], "bonding": "shortest distance across 2.07 Å (Si–Ni, the film's atom first); contacts within 1.17 times their covalent radii and 0.7 Å of both atoms' shortest: Si–Ni 28.7 per nm² at 2.07–2.53 Å, Y–Ni 7.7 per nm² at 2.81–2.94 Å", "structure": {"cell_A": [[0.0, 7.916, 0.0], [-11.426, -3.958, 0.0], [0.0, 0.0, 40.32]], "symbols": "N Ni Ni Ni N Ni Ni Ni N Ni Ni Ni N Ni Ni Ni N Ni Ni Ni N Ni Ni Ni N Ni Ni Ni N Ni Ni Ni N Ni Ni Ni N Ni Ni Ni N Ni Ni Ni N Ni Ni Ni N Ni Ni Ni N Ni Ni Ni N Ni Ni Ni N Ni Ni Ni N Ni Ni Ni N Ni Ni Ni N Ni Ni Ni N Ni Ni Ni N Ni Ni Ni N Ni Ni Ni N Ni Ni Ni N Ni Ni Ni N Ni Ni Ni N Ni Ni Ni N Ni Ni Ni N Ni Ni Ni N Ni Ni Ni N Ni Ni Ni Si Y Si Si Y Si Si Y Si Si Y Si Si Y Si Si Y Si Si Y Si Si Y Si Si Y Si Si Y Si Si Y Si Si Y Si Si Y Si Si Y Si Si Y Si Si Y Si Si Y Si Si Y Si Si Y Si Si Y Si Si Y Si Si Y Si Si Y Si Si Y Si", "substrate_atoms": 120, "positions_from_the_learned_potential_A": [[-9.14, 2.64, 7.13], [-6.08, -0.03, 8.02], [-10.64, 2.67, 8.02], [-8.41, 1.32, 8.02], [-6.86, 1.32, 9.05], [-9.9, 1.29, 10.15], [-7.6, 2.66, 10.14], [-7.64, 0.01, 10.15], [-9.14, 2.64, 11.19], [-6.07, 0.0, 12.24], [-10.68, 2.66, 12.24], [-8.39, 1.3, 12.24], [-6.86, 1.32, 13.3], [-9.89, 1.27, 14.3], [-7.6, 2.68, 14.3], [-7.62, -0.03, 14.31], [-9.16, 2.64, 15.31], [-5.94, -0.05, 16.46], [-10.73, 2.73, 16.34], [-8.45, 1.2, 16.25], [-6.89, 1.27, 17.27], [-9.88, 1.44, 18.36], [-7.84, 2.6, 18.12], [-7.79, 0.19, 18.45], [-4.57, 2.64, 7.13], [-1.51, -0.03, 8.02], [-6.07, 2.67, 8.02], [-3.84, 1.32, 8.02], [-2.29, 1.32, 9.05], [-5.33, 1.29, 10.15], [-3.02, 2.66, 10.14], [-3.07, 0.01, 10.15], [-4.57, 2.64, 11.19], [-1.5, 0.0, 12.24], [-6.11, 2.66, 12.24], [-3.82, 1.3, 12.24], [-2.29, 1.32, 13.3], [-5.3, 1.31, 14.34], [-3.01, 2.67, 14.36], [-3.07, 0.01, 14.38], [-4.52, 2.64, 15.42], [-1.54, -0.01, 16.54], [-6.1, 2.67, 16.36], [-3.75, 1.37, 16.53], [-2.18, 1.34, 17.64], [-5.66, 1.45, 18.66], [-2.1, 2.71, 18.9], [-3.45, 0.66, 18.87], [-6.85, -1.32, 7.13], [-3.8, 3.93, 8.02], [-8.36, -1.29, 8.02], [-6.13, 5.28, 8.02], [-4.57, 5.28, 9.05], [-7.62, 5.25, 10.15], [-5.31, -1.3, 10.14], [-5.36, 3.97, 10.15], [-6.86, -1.32, 11.19], [-3.78, 3.96, 12.24], [-8.39, -1.3, 12.24], [-6.11, 5.25, 12.24], [-4.57, 5.28, 13.3], [-7.58, 5.27, 14.32], [-5.28, -1.3, 14.36], [-5.34, 3.96, 14.35], [-6.82, -1.31, 15.4], [-3.81, 3.98, 16.51], [-8.34, -1.34, 16.46], [-6.13, 5.27, 16.47], [-4.68, 5.27, 17.59], [-7.66, 4.96, 18.69], [-5.51, -1.32, 18.76], [-5.55, 3.89, 18.51], [-11.42, -1.32, 7.13], [-8.37, 3.93, 8.02], [-1.5, 2.67, 8.02], [-10.7, -2.64, 8.02], [-9.14, -2.64, 9.05], [-0.76, 1.29, 10.15], [-9.88, -1.3, 10.14], [-9.93, 3.97, 10.15], [-11.43, -1.32, 11.19], [-8.35, 3.96, 12.24], [-1.54, 2.66, 12.24], [-10.68, -2.66, 12.24], [-9.14, -2.64, 13.3], [-0.77, 1.28, 14.37], [-9.89, -1.31, 14.34], [-9.98, 3.96, 14.3], [-0.01, 2.62, 15.4], [-8.39, 4.01, 16.3], [-1.51, 2.67, 16.5], [-10.68, -2.65, 16.48], [-9.11, -2.66, 17.49], [-0.58, 0.86, 18.69], [-9.62, -1.36, 18.73], [-9.83, 3.86, 18.47], [-2.28, 6.6, 7.13], [-10.65, -0.03, 8.02], [-3.79, -1.29, 8.02], [-1.56, 5.28, 8.02], [-0.0, 5.28, 9.05], [-3.05, 5.25, 10.15], [-0.74, 6.61, 10.14], [-0.79, 3.97, 10.15], [-2.28, 6.6, 11.19], [-10.64, 0.0, 12.24], [-3.82, -1.3, 12.24], [-1.54, 5.25, 12.24], [0.0, 5.28, 13.3], [-3.05, 5.27, 14.39], [-0.82, 6.59, 14.35], [-0.79, 3.96, 14.38], [-2.34, 6.6, 15.48], [-10.58, -0.1, 16.49], [-3.76, -1.29, 16.75], [-1.59, 5.29, 16.58], [-11.35, 1.31, 17.28], [-3.36, 4.78, 18.86], [-1.9, 6.69, 18.77], [-0.66, 4.57, 18.79], [-9.43, 2.75, 33.19], [-7.53, 4.74, 32.09], [-9.43, 2.76, 30.89], [-9.43, -3.18, 29.64], [-7.53, 2.76, 28.42], [-9.44, -3.18, 27.3], [-7.53, 4.74, 25.94], [-9.45, 2.76, 24.81], [-7.57, 4.72, 23.57], [-7.54, 2.76, 22.27], [-9.44, -3.19, 21.12], [-0.06, 2.73, 19.93], [-9.43, -1.2, 33.19], [-7.53, 0.78, 32.09], [-9.43, -1.2, 30.89], [-9.43, 0.78, 29.64], [-7.53, -1.2, 28.42], [-9.44, 0.78, 27.3], [-7.53, 0.78, 25.94], [-9.45, -1.2, 24.83], [-7.58, 0.8, 23.57], [-7.62, -1.2, 22.37], [-9.41, 0.78, 21.0], [-11.34, 2.75, 19.72], [-1.82, 6.71, 33.19], [-11.34, -3.18, 32.09], [-1.82, 6.71, 30.89], [-1.82, 0.78, 29.64], [-11.34, 2.76, 28.42], [-1.82, 0.78, 27.3], [-11.34, -3.18, 25.94], [-1.79, 6.72, 24.8], [-11.31, -3.21, 23.54], [-11.31, 2.74, 22.18], [-1.85, 0.79, 21.28], [-4.09, 2.74, 19.81], [-1.82, 2.75, 33.19], [-11.34, 0.78, 32.09], [-1.82, 2.76, 30.89], [-1.82, 4.74, 29.64], [-11.34, -1.2, 28.42], [-1.82, 4.74, 27.3], [-11.34, 0.78, 25.94], [-1.79, 2.76, 24.76], [-11.28, 0.81, 23.53], [-11.29, -1.2, 22.32], [-1.84, 4.71, 21.31], [-3.68, -1.22, 20.08], [-5.63, -1.2, 33.19], [-3.72, 0.78, 32.09], [-5.63, -1.2, 30.89], [-5.63, 0.78, 29.64], [-3.72, -1.2, 28.42], [-5.63, 0.78, 27.3], [-3.73, 0.78, 25.94], [-5.64, -1.2, 24.78], [-3.72, 0.82, 23.6], [-3.67, -1.2, 22.45], [-5.62, 0.66, 21.34], [-7.05, 2.92, 20.02], [-5.63, 2.75, 33.19], [-3.72, 4.74, 32.09], [-5.63, 2.76, 30.89], [-5.63, 4.74, 29.64], [-3.72, 2.76, 28.42], [-5.63, 4.74, 27.3], [-3.73, 4.74, 25.94], [-5.65, 2.76, 24.78], [-3.71, 4.69, 23.61], [-3.8, 2.75, 22.26], [-5.6, 4.87, 21.37], [-7.48, -1.24, 20.03]], "relaxed_positions_A": [[-9.14, 2.64, 7.13], [-6.08, -0.03, 8.02], [-10.64, 2.67, 8.02], [-8.41, 1.32, 8.02], [-6.86, 1.32, 9.05], [-9.9, 1.29, 10.15], [-7.6, 2.66, 10.14], [-7.64, 0.01, 10.15], [-9.14, 2.64, 11.19], [-6.07, 0.0, 12.24], [-10.68, 2.66, 12.24], [-8.39, 1.3, 12.24], [-6.86, 1.32, 13.3], [-9.9, 1.28, 14.31], [-7.61, 2.68, 14.31], [-7.62, -0.03, 14.31], [-9.17, 2.65, 15.31], [-5.97, -0.03, 16.45], [-10.74, 2.73, 16.36], [-8.44, 1.24, 16.27], [-6.89, 1.28, 17.31], [-9.87, 1.43, 18.37], [-7.83, 2.61, 18.15], [-7.77, 0.17, 18.47], [-4.57, 2.64, 7.13], [-1.51, -0.03, 8.02], [-6.07, 2.67, 8.02], [-3.84, 1.32, 8.02], [-2.29, 1.32, 9.05], [-5.33, 1.29, 10.15], [-3.02, 2.66, 10.14], [-3.07, 0.01, 10.15], [-4.57, 2.64, 11.19], [-1.5, 0.0, 12.24], [-6.11, 2.66, 12.24], [-3.82, 1.3, 12.24], [-2.29, 1.32, 13.3], [-5.3, 1.3, 14.34], [-3.02, 2.67, 14.36], [-3.07, 0.0, 14.39], [-4.52, 2.64, 15.41], [-1.56, -0.02, 16.54], [-6.1, 2.65, 16.35], [-3.75, 1.37, 16.54], [-2.17, 1.34, 17.63], [-5.63, 1.44, 18.67], [-2.09, 2.75, 18.86], [-3.41, 0.66, 18.9], [-6.85, -1.32, 7.13], [-3.8, 3.93, 8.02], [-8.36, -1.29, 8.02], [-6.13, 5.28, 8.02], [-4.57, 5.28, 9.05], [-7.62, 5.25, 10.15], [-5.31, -1.3, 10.14], [-5.36, 3.97, 10.15], [-6.86, -1.32, 11.19], [-3.78, 3.96, 12.24], [-8.39, -1.3, 12.24], [-6.11, 5.25, 12.24], [-4.57, 5.28, 13.3], [-7.59, 5.28, 14.32], [-5.29, -1.3, 14.37], [-5.33, 3.96, 14.35], [-6.83, -1.31, 15.39], [-3.83, 3.98, 16.51], [-8.34, -1.31, 16.49], [-6.12, 5.28, 16.47], [-4.68, 5.26, 17.61], [-7.65, 4.96, 18.7], [-5.48, -1.32, 18.77], [-5.53, 3.87, 18.51], [-11.42, -1.32, 7.13], [-8.37, 3.93, 8.02], [-1.5, 2.67, 8.02], [-10.7, -2.64, 8.02], [-9.14, -2.64, 9.05], [-0.76, 1.29, 10.15], [-9.88, -1.3, 10.14], [-9.93, 3.97, 10.15], [-11.43, -1.32, 11.19], [-8.35, 3.96, 12.24], [-1.54, 2.66, 12.24], [-10.68, -2.66, 12.24], [-9.14, -2.64, 13.3], [-0.76, 1.27, 14.36], [-9.89, -1.31, 14.36], [-9.98, 3.97, 14.31], [-0.01, 2.61, 15.4], [-8.4, 4.01, 16.32], [-1.52, 2.64, 16.46], [-10.66, -2.63, 16.5], [-9.1, -2.65, 17.51], [-0.6, 0.87, 18.71], [-9.62, -1.36, 18.75], [-9.83, 3.88, 18.5], [-2.28, 6.6, 7.13], [-10.65, -0.03, 8.02], [-3.79, -1.29, 8.02], [-1.56, 5.28, 8.02], [-0.0, 5.28, 9.05], [-3.05, 5.25, 10.15], [-0.74, 6.61, 10.14], [-0.79, 3.97, 10.15], [-2.28, 6.6, 11.19], [-10.64, 0.0, 12.24], [-3.82, -1.3, 12.24], [-1.54, 5.25, 12.24], [0.0, 5.28, 13.3], [-3.05, 5.27, 14.39], [-0.82, 6.59, 14.36], [-0.78, 3.96, 14.37], [-2.34, 6.59, 15.48], [-10.63, -0.06, 16.47], [-3.76, -1.3, 16.74], [-1.57, 5.27, 16.58], [-11.35, 1.33, 17.33], [-3.35, 4.81, 18.86], [-1.91, 6.7, 18.77], [-0.64, 4.59, 18.85], [-9.43, 2.76, 33.33], [-7.52, 4.74, 32.23], [-9.43, 2.76, 31.03], [-9.43, -3.18, 29.77], [-7.53, 2.76, 28.55], [-9.43, -3.18, 27.44], [-7.53, 4.74, 26.08], [-9.44, 2.76, 24.9], [-7.56, 4.71, 23.65], [-7.55, 2.76, 22.29], [-9.44, -3.18, 21.2], [-0.07, 2.73, 19.96], [-9.43, -1.2, 33.33], [-7.52, 0.78, 32.23], [-9.43, -1.2, 31.03], [-9.43, 0.78, 29.77], [-7.53, -1.2, 28.55], [-9.43, 0.78, 27.44], [-7.53, 0.78, 26.08], [-9.44, -1.2, 24.92], [-7.57, 0.81, 23.65], [-7.61, -1.19, 22.41], [-9.42, 0.78, 21.07], [-11.35, 2.76, 19.75], [-1.81, 6.71, 33.33], [-11.33, -3.18, 32.23], [-1.81, 6.72, 31.03], [-1.81, 0.78, 29.77], [-11.34, 2.76, 28.55], [-1.82, 0.78, 27.44], [-11.34, -3.17, 26.08], [-1.79, 6.72, 24.91], [-11.31, -3.21, 23.62], [-11.3, 2.75, 22.24], [-1.84, 0.79, 21.36], [-4.07, 2.74, 19.83], [-1.81, 2.76, 33.33], [-11.33, 0.78, 32.23], [-1.81, 2.76, 31.03], [-1.81, 4.74, 29.77], [-11.34, -1.2, 28.55], [-1.82, 4.74, 27.44], [-11.34, 0.78, 26.08], [-1.8, 2.77, 24.89], [-11.28, 0.81, 23.61], [-11.3, -1.2, 22.36], [-1.84, 4.73, 21.38], [-3.67, -1.2, 20.11], [-5.62, -1.2, 33.33], [-3.71, 0.78, 32.23], [-5.62, -1.2, 31.03], [-5.62, 0.78, 29.77], [-3.72, -1.2, 28.55], [-5.62, 0.78, 27.44], [-3.72, 0.78, 26.08], [-5.64, -1.19, 24.91], [-3.72, 0.83, 23.69], [-3.68, -1.19, 22.49], [-5.62, 0.7, 21.39], [-7.04, 2.96, 20.03], [-5.62, 2.76, 33.33], [-3.71, 4.74, 32.23], [-5.62, 2.76, 31.03], [-5.62, 4.74, 29.77], [-3.72, 2.76, 28.55], [-5.62, 4.74, 27.44], [-3.72, 4.74, 26.08], [-5.64, 2.77, 24.88], [-3.7, 4.69, 23.69], [-3.77, 2.76, 22.3], [-5.59, 4.86, 21.44], [-7.46, -1.25, 20.05]], "largest_force_eV_per_A": 0.061}, "notes_on_the_results": {"warnings": ["The crystals have begun to react or mix, and the values include that. These atoms have lost at least half of their shortest bonds to their own crystal, and are bonded to the other: 1 Ni of Ni₃N (from N to Si)."]}, "run_times": ["structure search with the learned potential PET-MAD and D3 (192 atoms): 372 s on 16 vCPUs (AMD EPYC).", "r²SCAN+rVV10 relaxation of a slab in our DFT code, 6 runs (72 to 192 atoms): 83 to 1,858 s each on 16 vCPUs (AMD EPYC).", "r²SCAN+rVV10 single point of a slab in our DFT code, 2 runs (192 atoms): 266 to 599 s each on 60 vCPUs (AMD EPYC, Intel Xeon).", "r²SCAN+rVV10 single point of a slab in our DFT code, 3 runs (72 to 120 atoms): 64 to 312 s each on 16 vCPUs (AMD EPYC, Intel Xeon)."]}